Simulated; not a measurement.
{"molecule": "Nb(O)Me", "what": "How methyloxoniobium ionises, takes up an electron and breaks into ions, in the gas", "formula": "CH3NbO", "ligands": {"Me": "methyl"}, "about": "Each species is calculated as one molecule in vacuum, in its lowest form found. Molecules are chosen to fill series, and some have never been made.", "series": ["The ions of M(O)Me, in the gas", "The ions of Nb(O)X, in the gas", "The ions of Nb(O)Meₙ, in the gas", "Ions by the loss of O from M(O)Me, in the gas", "Ions by the loss of O from Nb(O)X, in the gas", "Ions by the loss of O from Nb(O)Meₙ, in the gas", "Ions by the loss of Me from M(O)Me, in the gas", "Ions by the loss of X from Nb(O)X, in the gas", "Ions by the loss of Me from Nb(O)Meₙ, in the gas"], "method": {"program": "PySCF 2.15.1, with density fitting. Our own code converges most of its orbitals, by direct minimisation, moves the atoms, and does some of its sums in a faster order.", "structures": "Relaxed in ωB97X-D3(BJ) and def2-TZVP (def2-SVP on C and H past 12 atoms), with core potentials beyond Kr, and with diffuse s and p functions for an anion. Differences of its forces gave the harmonic vibrations. Hirshfeld's charges and spins rest on spherical, spin-restricted Hartree–Fock atoms in their ground configurations, with fractional fillings.", "search": "A neutral's shapes, conformers and spins were searched with the learned potential OrbMol-v2, and then with DFT. Each ion was relaxed in its likely spins, first in def2-SVP, from the neutral's structure, from forms that the potential proposed and, with up to 8 atoms, from stretched and bent ones. It's the lowest form that any start reached, even if its bonds changed. Other isomers weren't searched for, and may lie lower.", "energies": "Differences of single points on those structures, with all electrons and scalar relativity (X2C), in x2c-TZVPPall with diffuse s, p and d functions (on H, x2c-TZVPall with a diffuse s). Each electronic state is the lowest found in ωB97X-D3(BJ), and the other methods start from it. Open shells are unrestricted, and so is a singlet where that was found to lower it. The main method is ωB97M-V, whose VV10 term is added after convergence, and B2GP-PLYP is a double hybrid. Each species has the spin that is lowest in ωB97M-V, unless all three other functionals put another lower. PBE0, and r²SCAN more so, tend to spread a hole or an extra electron too widely, which makes such ions too stable. An anion counts only if it holds its electron, in ωB97M-V and at its own structure, since the energy of one that doesn't depends on the basis.", "CCSD(T)": "On BHandHLYP's determinant of the same state, in x2c-QZVPPall with diffuse s to f functions (on H, x2c-TZVPPall with diffuse s and p). The empty orbitals are cut to the natural ones with fillings over about 10⁻⁴, and MP2 adds the rest. The valence is correlated, with the outer core of groups 1 to 12 and the filled d shell of groups 13 and 14. It isn't extrapolated to a complete basis.", "shared_terms": "Every method's value includes the same spin–orbit shift, from two-component X2C with Boettger's screening, in a split-valence basis, with 30% exact and 70% non-collinear Slater exchange, whose spin part is scaled where a transition metal's spin would otherwise change. In tests that scaling itself lowered a state by up to 0.14 eV (2% of an ionisation energy), and which states had it isn't recorded. The shift can also miss much of a degenerate level's lowering, which matters most in small radicals of heavy metals. Adiabatic values and thresholds are for 0 K, with the same unscaled zero-point energies. Vertical ones have none. An affinity is positive where the anion lies below the neutral.", "neutrals_whose_search_was_refined_in_PBE0-D3(BJ)_in_dft": ["CH3"]}, "checks_against_measurements": ["On 24 measured vertical ionisation energies of transition metals' compounds (d⁰ and d¹⁰ halides and oxides, metallocenes and two carbonyls), ωB97M-V is off by a mean of 0.22 eV (2.3%), which passes the limit of 5% that was set beforehand, as do its trends. It had no case like this one, so this counts as unchecked.", "On 23 measured adiabatic ionisation energies of transition metals' compounds (small oxides, carbonyls, Cp compounds and three monofluorides), ωB97M-V is off by a mean of 0.22 eV (2.9%), which passes the limit of 5% that was set beforehand, as do its trends. It had no case like this one, so this counts as unchecked.", "On 36 measured adiabatic electron affinities of transition metals' compounds (mostly oxides and carbonyls, with only two halides), ωB97M-V is off by a mean of 0.20 eV (9.8%), which passes the limit of 12% that was set beforehand, as do its trends. It had no case like this one, so this counts as unchecked.", "On 14 measured vertical detachment energies (two thirds of them of metal halides' closed-shell anions), ωB97M-V is off by a mean of 0.13 eV (2.7%), but that is too few to judge. It gave no value for 1 more. Its mean signed error is -2.0%, and its largest is 0.22 eV. Its differences between related molecules are 17% off, and 5 of the 5 that are clearly not zero have the right sign. The other methods' mean errors are PBE0-D3(BJ) 11.1% on 14, r²SCAN-D4 15.0% on 14, B2GP-PLYP-D3(BJ) 5.4% on 14, CCSD(T) 1.2% on 14.", "On 16 measured thresholds of dissociative ionisation (of halomethanes, three hydrides and three carbonyls), ωB97M-V is off by a mean of 0.25 eV (2.1%), which passes the limit of 3% that was set beforehand, as do its trends. It had no case like this one, so this counts as unchecked.", "Vertical affinities and the other thresholds have no check of their own."], "check_of_the_search": "120 of these molecules, of up to 25 atoms, were drawn at random and calculated again from other starts, with twice the search. Of 63 main-group ones, 59 kept their ionisation energies and adiabatic affinity within 0.05 eV (about 0.5% of an ionisation energy), and in 1 a value changed by over 0.2 eV or only one search found the ion. Of 57 with a transition metal, 54 kept their ionisation energies and adiabatic affinity within 0.05 eV (about 0.5% of an ionisation energy), and in none a value changed by over 0.2 eV or only one search found the ion.", "check_in_a_second_code": "Psi4 1.11 repeated ωB97M-V's single points for 56 small molecules drawn at random, from its own first guess and with no search for the electronic state. Of 99 adiabatic ionisation energies and affinities, 88 agree within 0.02 eV (about 0.2% of an ionisation energy, or 1% of an affinity), and 9 differ by over 0.1 eV. In 8 of those Psi4's total energies are the higher, as they would be if it stopped in a higher state. The median difference is 0.3 meV. ", "doubts": ["Some of these results are doubtful; see the notes after them."], "ionisation": {"vertical_ionisation_energy": {"eV": {"ωB97M-V": 7.31, "PBE0-D3(BJ)": 7.42, "r²SCAN-D4": 7.43, "B2GP-PLYP-D3(BJ)": 7.26, "CCSD(T)": 7.33}, "agreement": "They agree on its sign, and span 0.17 eV (2% of ωB97M-V's).", "of_which_eV": {"spin–orbit": -0.01}}, "adiabatic_ionisation_energy": {"eV": {"ωB97M-V": 7.23, "PBE0-D3(BJ)": 7.33, "r²SCAN-D4": 7.37, "B2GP-PLYP-D3(BJ)": 7.24, "CCSD(T)": 7.31}, "agreement": "They agree on its sign, and span 0.14 eV (2% of ωB97M-V's).", "of_which_eV": {"zero-point": 0.0, "spin–orbit": -0.01}}, "the_ion's_relaxation_from_the_neutral's_structure_in_ωB97M-V_eV": -0.09, "the_orbital_that_is_emptied_in_ωB97M-V": {"percent_on": {"Nb 4d": 47, "Nb 5s": 41, "beyond the free atoms' filled and partly filled shells": 6}, "rms_radius_Å": 1.7, "without_that_electron_it_is_a": "doublet"}}, "attachment": {"vertical_electron_affinity": {"eV": {"ωB97M-V": 0.93, "PBE0-D3(BJ)": 0.85, "r²SCAN-D4": 0.81, "B2GP-PLYP-D3(BJ)": 0.82, "CCSD(T)": 1.04}, "agreement": "They agree on its sign, and span 0.23 eV (25% of ωB97M-V's).", "of_which_eV": {"spin–orbit": 0.01}}, "adiabatic_electron_affinity": {"eV": {"ωB97M-V": 0.99, "PBE0-D3(BJ)": 0.99, "r²SCAN-D4": 0.96, "B2GP-PLYP-D3(BJ)": 0.89, "CCSD(T)": 1.03}, "agreement": "They agree on its sign, and span 0.14 eV (14% of ωB97M-V's).", "of_which_eV": {"zero-point": 0.04, "spin–orbit": 0.0}}, "anion's_vertical_detachment_energy": {"eV": {"ωB97M-V": 1.12, "PBE0-D3(BJ)": 1.17, "r²SCAN-D4": 1.12, "B2GP-PLYP-D3(BJ)": 1.02, "CCSD(T)": 1.15}, "agreement": "They agree on its sign, and span 0.15 eV (13% of ωB97M-V's).", "of_which_eV": {"spin–orbit": 0.0}}, "the_ion's_relaxation_from_the_neutral's_structure_in_ωB97M-V_eV": -0.03, "the_extra_electron's_orbital_in_the_relaxed_anion_in_ωB97M-V": {"percent_on": {"Nb 4d": 45, "Nb 5s": 26, "O 2p": 5, "C 2p": 4, "beyond the free atoms' filled and partly filled shells": 18}, "rms_radius_Å": 2.1, "without_that_electron_it_is_a": "triplet"}}, "breaking": {"a_threshold_is": "The least energy that an electron has to bring, for two parts at rest in their lowest forms. An ion can appear later than that, since no barrier or rate of breaking is calculated, and attachment happens only at the molecule's resonances, which aren't calculated either. A negative threshold means that the step gives out energy. To break a bond into neutrals or an ion pair, an electron usually has to excite the molecule first, which can take several eV more than the energy given. Only the breaks that are listed were calculated, and another, such as one within a ligand or the loss of H2 or HX, may need less.", "breaks": [{"parts": [{"species": "NbMe", "name": "methylniobium", "spins": {"NbMe": "quintet", "NbMe⁺": "quartet", "NbMe⁻": "quartet"}, "in_ωB97M-V_eV": {"adiabatic ionisation energy": 6.6, "adiabatic electron affinity": 0.67}}, {"species": "O", "name": "oxygen atom", "spins": {"O": "triplet", "O⁺": "quartet", "O⁻": "doublet"}, "in_ωB97M-V_eV": {"adiabatic ionisation energy": 13.79, "adiabatic electron affinity": 1.47}}], "thresholds": [{"bond dissociation energy at 0 K": "Nb(O)Me → NbMe + O", "eV": {"ωB97M-V": 7.48, "PBE0-D3(BJ)": 7.35, "r²SCAN-D4": 7.62, "B2GP-PLYP-D3(BJ)": 7.81, "CCSD(T)": 7.76}, "agreement": "They agree on its sign, and span 0.46 eV (6% of ωB97M-V's).", "of_which_eV": {"zero-point": -0.1, "spin–orbit": -0.01}}, {"dissociative ionisation": "e⁻ + Nb(O)Me → NbMe⁺ + O + 2 e⁻", "eV": {"ωB97M-V": 14.08, "PBE0-D3(BJ)": 14.11, "r²SCAN-D4": 14.41, "B2GP-PLYP-D3(BJ)": 14.43, "CCSD(T)": 14.45}, "agreement": "They agree on its sign, and span 0.37 eV (3% of ωB97M-V's).", "of_which_eV": {"zero-point": -0.13, "spin–orbit": 0.0}, "dissociation_energy_of_Nb(O)Me⁺_into_these_in_ωB97M-V_eV": 6.84}, {"dissociative ionisation": "e⁻ + Nb(O)Me → NbMe + O⁺ + 2 e⁻", "eV": {"ωB97M-V": 21.26, "PBE0-D3(BJ)": 21.18, "r²SCAN-D4": 21.3, "B2GP-PLYP-D3(BJ)": 21.45, "CCSD(T)": 21.26}, "agreement": "They agree on its sign, and span 0.27 eV (1% of ωB97M-V's).", "of_which_eV": {"zero-point": -0.1, "spin–orbit": -0.01}, "dissociation_energy_of_Nb(O)Me⁺_into_these_in_ωB97M-V_eV": 14.03}, {"dissociative attachment": "e⁻ + Nb(O)Me → NbMe⁻ + O", "eV": {"ωB97M-V": 6.8, "PBE0-D3(BJ)": 6.86, "r²SCAN-D4": 7.12, "B2GP-PLYP-D3(BJ)": 7.22, "CCSD(T)": 6.95}, "agreement": "They agree on its sign, and span 0.42 eV (6% of ωB97M-V's).", "of_which_eV": {"zero-point": -0.12, "spin–orbit": -0.02}, "dissociation_energy_of_Nb(O)Me⁻_into_these_in_ωB97M-V_eV": 7.79}, {"dissociative attachment": "e⁻ + Nb(O)Me → NbMe + O⁻", "eV": {"ωB97M-V": 6.01, "PBE0-D3(BJ)": 5.98, "r²SCAN-D4": 6.13, "B2GP-PLYP-D3(BJ)": 6.43, "CCSD(T)": 6.36}, "agreement": "They agree on its sign, and span 0.45 eV (7% of ωB97M-V's).", "of_which_eV": {"zero-point": -0.1, "spin–orbit": -0.01}, "dissociation_energy_of_Nb(O)Me⁻_into_these_in_ωB97M-V_eV": 7.0}, {"ion pair": "e⁻ + Nb(O)Me → NbMe⁺ + O⁻ + e⁻", "eV": {"ωB97M-V": 12.61, "PBE0-D3(BJ)": 12.75, "r²SCAN-D4": 12.92, "B2GP-PLYP-D3(BJ)": 13.06, "CCSD(T)": 13.05}, "agreement": "They agree on its sign, and span 0.45 eV (4% of ωB97M-V's).", "of_which_eV": {"zero-point": -0.13, "spin–orbit": -0.01}}]}, {"parts": [{"species": "NbO", "name": "niobium monoxide", "spins": {"NbO": "quartet", "NbO⁺": "triplet", "NbO⁻": "triplet"}, "in_ωB97M-V_eV": {"adiabatic ionisation energy": 6.98, "adiabatic electron affinity": 1.16}}, {"species": "CH3", "name": "methyl radical", "spins": {"CH3": "doublet", "CH3⁺": "singlet", "CH3⁻": "singlet"}, "in_ωB97M-V_eV": {"adiabatic ionisation energy": 9.74, "adiabatic electron affinity": 0.05}}], "thresholds": [{"bond dissociation energy at 0 K": "Nb(O)Me → NbO + CH3", "eV": {"ωB97M-V": 2.62, "PBE0-D3(BJ)": 2.5, "r²SCAN-D4": 2.45, "B2GP-PLYP-D3(BJ)": 2.56, "CCSD(T)": 2.54}, "agreement": "They agree on its sign, and span 0.17 eV (6% of ωB97M-V's).", "of_which_eV": {"zero-point": -0.13, "spin–orbit": 0.0}}, {"dissociative ionisation": "e⁻ + Nb(O)Me → NbO⁺ + CH3 + 2 e⁻", "eV": {"ωB97M-V": 9.6, "PBE0-D3(BJ)": 9.76, "r²SCAN-D4": 9.92, "B2GP-PLYP-D3(BJ)": 9.67, "CCSD(T)": 9.73}, "agreement": "They agree on its sign, and span 0.32 eV (3% of ωB97M-V's).", "of_which_eV": {"zero-point": -0.12, "spin–orbit": 0.0}, "dissociation_energy_of_Nb(O)Me⁺_into_these_in_ωB97M-V_eV": 2.37}, {"dissociative ionisation": "e⁻ + Nb(O)Me → NbO + CH3⁺ + 2 e⁻", "eV": {"ωB97M-V": 12.36, "PBE0-D3(BJ)": 12.49, "r²SCAN-D4": 12.61, "B2GP-PLYP-D3(BJ)": 12.34, "CCSD(T)": 12.35}, "agreement": "They agree on its sign, and span 0.27 eV (2% of ωB97M-V's).", "of_which_eV": {"zero-point": -0.09, "spin–orbit": 0.0}, "dissociation_energy_of_Nb(O)Me⁺_into_these_in_ωB97M-V_eV": 5.13}, {"dissociative attachment": "e⁻ + Nb(O)Me → NbO⁻ + CH3", "eV": {"ωB97M-V": 1.47, "PBE0-D3(BJ)": 1.57, "r²SCAN-D4": 1.58, "B2GP-PLYP-D3(BJ)": 1.54, "CCSD(T)": 1.28}, "agreement": "They agree on its sign, and span 0.30 eV (20% of ωB97M-V's).", "of_which_eV": {"zero-point": -0.13, "spin–orbit": 0.0}, "dissociation_energy_of_Nb(O)Me⁻_into_these_in_ωB97M-V_eV": 2.46}, {"dissociative attachment": "e⁻ + Nb(O)Me → NbO + CH3⁻", "eV": {"ωB97M-V": 2.57, "PBE0-D3(BJ)": 2.57, "r²SCAN-D4": 2.58, "B2GP-PLYP-D3(BJ)": 2.61, "CCSD(T)": 2.49}, "agreement": "They agree on its sign, and span 0.12 eV (5% of ωB97M-V's).", "of_which_eV": {"zero-point": -0.16, "spin–orbit": 0.0}, "dissociation_energy_of_Nb(O)Me⁻_into_these_in_ωB97M-V_eV": 3.56}, {"ion pair": "e⁻ + Nb(O)Me → NbO⁺ + CH3⁻ + e⁻", "eV": {"ωB97M-V": 9.55, "PBE0-D3(BJ)": 9.84, "r²SCAN-D4": 10.05, "B2GP-PLYP-D3(BJ)": 9.72, "CCSD(T)": 9.68}, "agreement": "They agree on its sign, and span 0.50 eV (5% of ωB97M-V's).", "of_which_eV": {"zero-point": -0.15, "spin–orbit": 0.0}}]}], "notes": ["In ωB97M-V the lowest dissociative ionisation here is e⁻ + Nb(O)Me → NbO⁺ + CH3 + 2 e⁻, at 9.60 eV. It's the lowest in the other methods too.", "In ωB97M-V the lowest dissociative attachment here is e⁻ + Nb(O)Me → NbO⁻ + CH3, at 1.47 eV. It's the lowest in the other methods too."]}, "structures": [{"species": "Nb(O)Me", "spin": "triplet", "⟨S²⟩_in_ωB97M-V": 2.01, "spins_relaxed": ["singlet", "triplet"], "electronic_energies_of_other_low_spins_over_this_one_eV": {"singlet": {"ωB97M-V": 0.26, "PBE0-D3(BJ)": 0.29, "r²SCAN-D4": 0.22, "B2GP-PLYP-D3(BJ)": 0.24, "note": "This is a mixture of spins (⟨S²⟩ is 0.98 in ωB97M-V), so the pure singlet's gap may differ much. It's probably about twice as large."}}, "starts_relaxed": {"by the learned potential": 34, "by DFT": 10}, "in_ωB97X-D3(BJ)": {"parts": [{"part": "Nb", "count": 1, "Hirshfeld_charge_e": 0.64, "Hirshfeld_spin": 1.97}, {"part": "O", "count": 1, "distances_Å": {"Nb–O": 1.68}, "Hirshfeld_charge_e": -0.41, "Hirshfeld_spin": -0.02}, {"part": "Me", "count": 1, "distances_Å": {"Nb–C": 2.166}, "Hirshfeld_charge_e": -0.22, "Hirshfeld_spin": 0.05}], "angles_degrees": {"C–Nb–O": [110]}, "zero_point_energy_eV": 1.006, "harmonic_wavenumbers_cm⁻¹": "136 196 467 492 574 1050 1198 1434 1442 3011 3074 3146", "atoms_Å": "Nb 0.000 0.000 0.000; O -0.921 0.575 -1.282; C 0.368 -2.120 -0.245; H 1.448 -2.321 -0.282; H -0.081 -2.512 -1.159; H -0.044 -2.683 0.605"}}, {"species": "Nb(O)Me⁺", "spin": "doublet", "⟨S²⟩_in_ωB97M-V": 0.76, "spins_relaxed": ["doublet", "quartet"], "starts_relaxed": {"by the learned potential": 20, "by DFT": 7}, "in_ωB97X-D3(BJ)": {"parts": [{"part": "Nb", "count": 1, "Hirshfeld_charge_e": 1.3, "Hirshfeld_spin": 0.99}, {"part": "O", "count": 1, "distances_Å": {"Nb–O": 1.643}, "Hirshfeld_charge_e": -0.27, "Hirshfeld_spin": -0.04}, {"part": "Me", "count": 1, "distances_Å": {"Nb–C": 2.106}, "Hirshfeld_charge_e": -0.03, "Hirshfeld_spin": 0.04}], "angles_degrees": {"C–Nb–O": [107]}, "zero_point_energy_eV": 1.009, "harmonic_wavenumbers_cm⁻¹": "120 225 316 551 641 1131 1247 1400 1422 2997 3057 3165", "atoms_Å": "Nb 0.000 0.000 0.000; O -0.918 0.513 -1.263; C 0.317 -2.064 -0.270; H 1.401 -2.256 -0.303; H -0.135 -2.461 -1.180; H -0.100 -2.605 0.594"}}, {"species": "Nb(O)Me⁻", "spin": "quartet", "⟨S²⟩_in_ωB97M-V": 3.76, "spins_relaxed": ["doublet", "quartet"], "electronic_energies_of_other_low_spins_over_this_one_eV": {"doublet": {"ωB97M-V": 0.0, "PBE0-D3(BJ)": 0.09, "r²SCAN-D4": 0.08, "B2GP-PLYP-D3(BJ)": -0.01, "note": "This is a mixture of spins (⟨S²⟩ is 1.14 in ωB97M-V), so the pure doublet's gap may differ much."}}, "starts_relaxed": {"by the learned potential": 32, "by DFT": 12}, "in_ωB97X-D3(BJ)": {"parts": [{"part": "Nb", "count": 1, "Hirshfeld_charge_e": -0.03, "Hirshfeld_spin": 2.91}, {"part": "O", "count": 1, "distances_Å": {"Nb–O": 1.726}, "Hirshfeld_charge_e": -0.55, "Hirshfeld_spin": -0.01}, {"part": "Me", "count": 1, "distances_Å": {"Nb–C": 2.271}, "Hirshfeld_charge_e": -0.42, "Hirshfeld_spin": 0.1}], "angles_degrees": {"C–Nb–O": [123]}, "zero_point_energy_eV": 0.967, "harmonic_wavenumbers_cm⁻¹": "108 158 406 409 486 940 1131 1442 1442 2970 3023 3076", "atoms_Å": "Nb 0.000 0.000 0.000; O -0.924 0.569 -1.342; C 0.684 -2.156 0.198; H 1.781 -2.216 0.292; H 0.395 -2.788 -0.652; H 0.269 -2.620 1.108"}}], "notes_on_the_results": {"doubts": ["ωB97M-V is 0.45 eV from CCSD(T) for e⁻ + Nb(O)Me → NbMe⁺ + O⁻ + e⁻ (and over 0.35 eV for 2 more thresholds), so the main value is unsure.", "CCSD(T) is unsure, since its triples move it by 0.71 eV for e⁻ + Nb(O)Me → NbMe + O⁺ + 2 e⁻ (and over 0.6 eV for 2 more thresholds).", "The doublet of Nb(O)Me⁻ lies too close to its quartet to be sure of its spin.", "The methods disagree on the spin of NbMe⁻: the sextet is lower in PBE0-D3(BJ) and r²SCAN-D4, by up to 0.17 eV. The relaxed NbMe⁻ is taken as the quartet in every method.", "In the reference determinant of B2GP-PLYP-D3(BJ), NbMe⁻ is a mixture of spins (⟨S²⟩ is 4.17, against 3.75 for a pure quartet), which makes B2GP-PLYP-D3(BJ) less sure.", "In the reference determinant of B2GP-PLYP-D3(BJ), NbO⁻ is a mixture of spins (⟨S²⟩ is 2.24, against 2.00 for a pure triplet), which makes B2GP-PLYP-D3(BJ) less sure.", "In ωB97M-V, Nb(O)Me⁻ at the neutral's structure is a mixture of spins (⟨S²⟩ is 1.06, against 0.75 for a pure doublet), and no energy is corrected for that."]}, "run_times": ["search over shapes, conformers and spins, with the learned potential OrbMol-v2, 3 runs (2 to 6 atoms): 11 to 16 s each on 4 vCPUs (AMD EPYC).", "ωB97X-D3(BJ) relaxations of a neutral species, with its vibrations, and its single points in four functionals and with spin–orbit coupling, and its ions at that structure, its Hartree–Fock orbitals and its dipole in small fields, in PySCF, 5 runs (1 to 6 atoms): 35 to 830 s each on 4 vCPUs (AMD EPYC).", "CCSD(T) in a quadruple-zeta basis, in PySCF, 3 runs (6 atoms): 138 to 809 s each on 8 vCPUs (AMD EPYC).", "search over the ions' shapes, conformers and spins, with the learned potential OrbMol-v2, 3 runs (4 to 6 atoms): 16 to 24 s each on 4 vCPUs (AMD EPYC).", "ωB97X-D3(BJ) relaxations of a cation, with its vibrations, and its single points in four functionals and with spin–orbit coupling, in PySCF, 5 runs (1 to 6 atoms): 7 to 465 s each on 4 vCPUs (AMD EPYC).", "ωB97X-D3(BJ) relaxations of an anion, with its vibrations, and its single points in four functionals and with spin–orbit coupling, in PySCF, 5 runs (1 to 6 atoms): 10 to 622 s each on 4 vCPUs (AMD EPYC).", "CCSD(T) in a quadruple-zeta basis, in PySCF, 12 runs (1 to 5 atoms): 5 to 621 s each on 4 vCPUs (AMD EPYC)."]}